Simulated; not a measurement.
{"formula": "Mn2(AsO4)(OH)", "space_group": "Pnnm", "property": "electric field gradients and quadrupole couplings", "method": {"name": "r²SCAN+U (U = 1.7 eV on Mn)", "program": "dft", "known_error": "In our tests on 74 crystals, none a known magnet or with a U, 83 quadrupole couplings lay typically 10% from the measured ones, but small ones can be far off, and in four salts with nearly degenerate d orbitals Fe's Mössbauer splittings were mostly 1.6 to 3 times too large."}, "notes": ["The gradients are for atoms at rest. Vzz is the tensor's principal value of largest size. A coupling is the size of eQVzz/h, for the isotope's tabulated quadrupole moment Q (Stone, IAEA, INDC(NDS)-0833, 2021). A site's number counts its element's sites in the structure's order.", "The gradients are those of the magnetic state, whose order, uneven filling of the orbitals or slight distortion can give a site a gradient or an asymmetry that the structure's symmetry forbids. Where it makes a site's atoms differ, the largest is given. An NQR line leaves out the hyperfine field of that order, which would split it.", "Our tests had no ²H. Where water or a CH₃, NH₃ or NH₄ group turns, a measured coupling is an average, and can be far smaller.", "The remaining notes are on the crystal's structure and ground state.", "In our tests on oxides of divalent Mn or Ni, the gap in r²SCAN with a U was mostly too narrow, by up to 1.8 eV.", "r²SCAN+U can choose the wrong magnetic order, or give one to a crystal that really has none."], "caution": "Some of these results are doubtful; see the notes after them.", "structure": {"cell": {"a": 8.536, "b": 8.728, "c": 6.33}, "sites": [["Mn", "4e", 0, 0, 0.2481], ["Mn", "4g", 0.1422, 0.3672, 0], ["H", "4g", 0.2168, 0.0827, 0], ["As", "4g", 0.2452, 0.7451, 0], ["O", "4g", 0.1043, 0.609, 0], ["O", "4g", 0.1136, 0.128, 0], ["O", "4g", 0.4172, 0.6471, 0], ["O", "8h", 0.2249, 0.8592, 0.2154]], "relaxed_in": "r²SCAN+U (U = 1.7 eV on Mn)", "starting_structure": "a measured one from the Crystallography Open Database"}, "values": {"sites": {"Mn1": {"Vzz_1e21_V_per_m2": 4.07, "asymmetry": 0.01, "isotope": "55Mn", "quadrupole_coupling_size_MHz": 32.5, "highest_NQR_line_MHz": 9.74}, "Mn2": {"Vzz_1e21_V_per_m2": -3.99, "asymmetry": 0.07, "isotope": "55Mn", "quadrupole_coupling_size_MHz": 31.8, "highest_NQR_line_MHz": 9.53}, "H": {"Vzz_1e21_V_per_m2": 4.31, "asymmetry": 0.02, "isotope": "2H", "quadrupole_coupling_size_MHz": 0.298, "highest_NQR_line_MHz": 0.225}, "As": {"Vzz_1e21_V_per_m2": -1.64, "asymmetry": 0.92, "Vzz_axis": "along b", "isotope": "75As", "quadrupole_coupling_size_MHz": 12.4, "highest_NQR_line_MHz": 7.0}, "O1": {"Vzz_1e21_V_per_m2": 12.2, "asymmetry": 0.32, "isotope": "17O", "quadrupole_coupling_size_MHz": 7.56, "highest_NQR_line_MHz": 2.22}, "O2": {"Vzz_1e21_V_per_m2": 11.5, "asymmetry": 0.16, "isotope": "17O", "quadrupole_coupling_size_MHz": 7.13, "highest_NQR_line_MHz": 2.13}, "O3": {"Vzz_1e21_V_per_m2": 13.0, "asymmetry": 0.23, "isotope": "17O", "quadrupole_coupling_size_MHz": 8.07, "highest_NQR_line_MHz": 2.4}, "O4": {"Vzz_1e21_V_per_m2": 13.3, "asymmetry": 0.36, "isotope": "17O", "quadrupole_coupling_size_MHz": 8.22, "highest_NQR_line_MHz": 2.41}}}, "ground_state": {"method": "r²SCAN+U", "program": "dft", "energy_above_hull_meV_per_atom": 0, "magnetic_order": "antiferromagnetic"}, "notes_on_the_results": {"notes": ["By Löwdin's projections, As's p orbital along the axis of Vzz holds 0.67 electrons, and the two across it 0.67 each on average. These counts move charge from anions to cations, so they compare only between sites with like neighbours, and to about 0.03 electron. In our tests an imbalance of under 0.2 electron followed the gradient poorly.", "Where the asymmetry is near 1, Vzz's sign and axis say little.", "The remaining notes are on the crystal's structure and ground state.", "In rougher runs, whose k-points may differ, another magnetic order lies only 3.0 meV per Mn above the one that is given, and has a gap in r²SCAN+U that is about 0.3 eV narrower."]}, "run_times": {"this_property": ["r²SCAN+U single point with electric field gradients (72 atoms, 48 k-points, spin-polarised): 2.5 min on 16 vCPUs (AMD EPYC).", "r²SCAN+U single point (72 atoms, 48 k-points, spin-polarised): 3.6 min on 16 vCPUs (AMD EPYC).", "Together these used 98 vCPU-minutes."]}}